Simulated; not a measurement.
{"formula": "SrYAuSe3", "space_group": "P2_1/m", "property": "refractive index and optical absorption", "method": {"name": "r²SCAN+rVV10 by independent particles, moved to HSE06's gap, without excitons, local fields, phonons or spin–orbit coupling", "program": "dft", "known_error": "In our tests on 54 crystals with direct gaps over 1.2 eV, it missed the refractive index measured below the gap by 3% on average, while Abbe numbers were about a quarter too high, and absorption near the edge was often only half the measured."}, "caution": "Some of these results are doubtful; see the notes after them.", "values": {"refractive_index_at_long_wavelengths": 2.73, "electronic_permittivity": 7.46, "refractive_index_at_589_nm": 2.98, "refractive_index_at_589_nm_by_polarisation": {"at 27° from c": 2.87, "along b": 2.91, "at 12° from a": 3.15}, "birefringence_at_long_wavelengths": 0.131, "birefringence_at_589_nm": 0.281, "abbe_number": null, "onset_of_direct_absorption_at_1_per_μm_eV": 0.97, "onset_above_band_gap_eV": 0.03, "onset_of_direct_absorption_at_10_per_μm_eV": 2.98, "direct_absorption_at_589_nm_per_μm": 5.7, "efficiency_of_an_ideal_solar_cell_0.5_μm_thick_by_direct_absorption_percent": 24.0}, "structure": {"cell": {"a": 8.281, "b": 4.116, "c": 9.317, "beta": 104.65}, "sites": [["Sr", "2e", 0.2045, 0.25, 0.2492], ["Y", "2e", 0.68, 0.25, 0.1683], ["Au", "2e", 0.1074, 0.25, 0.5814], ["Se", "2e", 0.0874, 0.25, 0.8617], ["Se", "2e", 0.566, 0.25, 0.85], ["Se", "2e", 0.7194, 0.25, 0.4808]], "relaxed_in": "r²SCAN+rVV10", "starting_structure": "a calculated one from the Open Quantum Materials Database"}, "ground_state": {"method": "r²SCAN+rVV10", "program": "dft", "energy_above_hull_meV_per_atom": 44, "magnetic_order": "none"}, "notes_on_the_results": {"notes": ["Every transition is moved up by 0.53 eV, which makes the least direct gap 0.93 eV, as in HSE06. That is also its band gap.", "The transition across r²SCAN+rVV10's least direct gap, at Γ, is weak: its Kane energy 2|p|²/m is 0.51 eV, as a mean over polarisations. The first transition at that point whose mean Kane energy is 1 eV or more lies 2.37 eV higher.", "Some polarisation reaches 1 per μm at 0.93 eV, and at 1.86 eV all of them do, a spread of 0.92 eV. The first polarisation lies along b and the last at 10° from c, 90° apart. In between, the strongest absorption falls back to 1.1 per μm, at 1.58 eV.", "Up to 8 eV, the mean ε₂, smoothed by 0.1 eV, has peaks of 0.72 at 1.1 eV, 9.5 at 4.4 eV and 8.8 at 7.1 eV.", "Light of 589 nm lies above the direct gap, so the index there is the real part of a complex one, which we haven't tested and which can change fast with the wavelength. The mean index doesn't rise from 656 nm to 486, where it is 3.00 and 2.97, so it has no Abbe number.", "Sunlight (AM1.5G) offers 51.6 mA/cm² above the band gap of 0.93 eV, of which a film 500 nm thick on a mirror, with no reflection at its front, absorbs 40.6. With only the radiative loss of a perfect absorber with that gap, a film's efficiency would be 24.0%. That is as uncertain as the absorption near the edge.", "The shift exceeds the gap that it corrects, so the strength of the absorption near the edge is uncertain. If p, d or f levels of Au form a band edge, spin–orbit coupling mixes them, which can brighten a weak or forbidden transition, though not one that parity forbids, and can shrink the spread between polarisations.", "The onsets share the error of HSE06's gap. In our tests on 27 semiconductors to which it gave under 1 eV, HSE06 missed the measured gap by 0.2 eV on average.", "The remaining notes are on the crystal's structure and ground state.", "In r²SCAN+rVV10, a gap as narrow as this crystal's is often half the real one, or less."]}, "run_times": {"this_property": ["HSE06 single point with band energies (12 atoms, 48 k-points, bands at 2 k-points): 33 s on 16 vCPUs (AMD EPYC).", "r²SCAN+rVV10 single point with independent-particle optics (12 atoms, 120 k-points, 60-point k-mesh for the optics, 164 bands, k·p interpolation between the k-points): 37 s on 16 vCPUs (AMD EPYC).", "r²SCAN+rVV10 single point with independent-particle optics (12 atoms, 120 k-points, 1 k-point for the optics, 36 empty bands): 19 s on 16 vCPUs (AMD EPYC).", "Together these used 24 vCPU-minutes."]}}